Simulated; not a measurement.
{"formula": "Ca4Zn3Si", "space_group": "Pmm2", "property": "optical response and colour of a metal", "method": {"name": "r²SCAN", "program": "dft", "known_error": "In our tests on 21 metals, its reflectance near 633 nm missed the measured one by 4 percentage points in the median, but by 19 to 28 in copper, TiN and AuAl₂, and in an earlier test by 38 in VN."}, "notes": ["The spectrum is that of independent particles, without local fields or spin–orbit coupling. The free electrons' damping isn't calculated, but taken as 0.1 eV. The transitions between bands are smeared by 0.1 eV, and their lifetimes, which would smooth peaks and dips, are left out.", "A reflectance is a flat surface's at normal incidence, and the colour is that of its mirror reflection in daylight. They and ε are means over polarisations. The film is free-standing and has that mean ε, and the sunlight is AM1.5G. The sphere is far smaller than the wavelength, and a value for a range is a mean over photon energy.", "The lowest plasmon is taken as the first energy at which ε₁ rises through zero with an ε₂ under 2, or under 5 if that zero is sharp. The strongest peak of energy loss can lie far higher. Over 8 eV ε₁ often grazes zero, so the plasmon can be many eV wide, and another zero could have counted. Its energy hasn't been tested against measurement."], "values": {"unscreened_plasma_energy_of_free_electrons_eV": 3.27, "least_unscreened_plasma_energy_over_polarisations_eV": 1.71, "polarisation_of_plasmon_and_onset": "along a", "lowest_plasmon_eV": 10.99, "interband_onset_eV": null, "reflectance_percent": {"450 nm": 44, "550 nm": 54, "633 nm": 63, "650 nm": 65}, "permittivity_at_633_nm": {"ε1": -7.6, "ε2": 8.7}, "interband_ε2": {"0.5 eV": 76, "0.75 eV": 33, "1 eV": 24, "1.25 eV": 19, "1.5 eV": 19, "2 eV": 8.2, "3 eV": 6.0, "5 eV": 5.1}, "plasmonic_quality_−ε1/ε2_at_633_nm": 0.87, "colour_CIELAB": {"L*": 79, "a*": 3, "b*": 10, "C*": 10}, "sunlight_absorbed_by_an_opaque_piece_percent": 39, "daylight_through_a_10_nm_film_percent": 46, "width_of_hyperbolic_range_eV": 0.0, "absorption_of_a_small_sphere_in_water_um2_per_um3": {"400 to 700 nm": 34, "700 to 1350 nm": 6.9}, "mean_interband_ε2_from_800_to_2500_nm": 30}, "structure": {"cell": {"a": 4.231, "b": 4.373, "c": 11.143}, "sites": [["Ca", "1a", 0, 0, 0], ["Ca", "1b", 0, 0.5, 0.4923], ["Ca", "1c", 0.5, 0, 0.2723], ["Ca", "1d", 0.5, 0.5, 0.7908], ["Zn", "1a", 0, 0, 0.7023], ["Zn", "1b", 0, 0.5, 0.1943], ["Zn", "1c", 0.5, 0, 0.5801], ["Si", "1d", 0.5, 0.5, 0.0714]], "relaxed_in": "r²SCAN", "starting_structure": "a calculated one from the Alexandria database"}, "ground_state": {"method": "r²SCAN", "program": "dft", "energy_above_hull_meV_per_atom": 46, "magnetic_order": "none"}, "notes_on_the_results": {"notes": ["The free electrons' plasma energy is 3.27 eV (4.0 along a, 3.6 along b and 1.7 along c). The plasmon is given for light polarised along a, where the crystal conducts best. That polarisation's ε₁ first rises through zero at 4.13 eV, but with an ε₂ of 3.6 that is too damped to count as a plasmon. With such a loss a zero counts only if its width is under a fifth of its energy, and this one's width is 2.08 eV. The lowest zero that is sharp, or has little loss, is the plasmon at 10.99 eV.", "Up to 8 eV, the mean ε₂ of the transitions between bands has a local peak of 5.6 at 4.8 eV. For light polarised along a, the ε₂ of the transitions between bands is already over 1 at 0.3 eV, the lowest energy that is looked at, so no onset is given. A clear window, in which it stays under 1 just above the plasmon, is looked for only where the plasmon lies under 5 eV.", "At 633 nm, by axis, ε is −12 + 7.1i along a, −4.0 + 6.8i along b and −7.0 + 12i along c. Depending on the polarisation, it reflects 76% along a, 52% along b and 60% along c, a contrast of 24 points.", "Between 0.5 and 5 eV, a small sphere of it in water absorbs with its most prominent peak at 3.76 eV, where its cross-section for each volume is 77 μm² per μm³ and ε is −2.0 + 3.6i for the polarisation that absorbs most. The sphere's plasmon needs ε₁ near −3.5 and a small ε₂.", "From 0.85 eV to 1.51 eV, ε₁ is negative for one polarisation and positive for another, and that is the widest of several such stretches. But to count as hyperbolic it has to be larger in size than ε₂ in both, and no such range is 0.05 eV wide. Within that stretch it comes nearest at 1.28 eV, where ε is −15 + 24i along a, −8.9 + 10i along b and 2.3 + 25i along c."]}, "run_times": {"this_property": ["r²SCAN single point with independent-particle optics (8 atoms, 288 k-points, 144-point k-mesh for the optics, 121 bands, k·p interpolation between the k-points): 1.8 min on 4 vCPUs (AMD EPYC)."]}}